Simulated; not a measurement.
{"formula": "SrMg3Cu", "space_group": "P2_1/m", "property": "relaxed structure and formation energy", "method": {"name": "r²SCAN", "program": "dft", "known_error": "On alloys and other crystals with few anions or none in our tests, it missed measured formation enthalpies by 0.05 eV per atom and volumes by 1.5% on average. Its competing phases and elements may have used any of our builds. Put on one zero, their energies agreed within 0.13 meV per atom in nine of ten, but about one magnetic run in fifty ended in another state."}, "notes": ["A learned potential took the relaxation's first steps, and DFT finished it. No distortion of lower symmetry was looked for, except any that an order of spins or orbitals brings, so the crystal may be unstable against one.", "The hull is built from a list of measured and predicted phases of these elements, in the same method. Most of those were relaxed by a learned potential and then loosely by DFT, which in a few left the potential's cell as it was.", "In our tests the cohesive energies of 22 transition metals missed by 0.4 eV per atom on average, and a compound carries its elements' errors in proportion.", "The states at the Fermi level are averaged over about 0.1 eV.", "A label such as Mg1 counts that element's sites, in the structure's order.", "The formation energy is relative to fcc Sr (ferromagnetic in r²SCAN, unlike the real metal; the moments lower that metal by about 8 meV per Sr atom), hcp Mg and fcc Cu.", "Our list of phases has no other structure of this formula, so none was compared."], "values": {"formation_energy_eV_per_atom": -0.028, "energy_above_hull_meV_per_atom": 83, "cohesive_energy_eV_per_atom": 2.19, "band_gap_eV": 0.0, "states_at_fermi_level_per_eV_per_atom": 0.51, "unenhanced_sommerfeld_coefficient_mJ_per_K2_per_mol_of_atoms": 1.2, "density_g_per_cm3": 3.01, "volume_Å3_per_atom": 24.72, "magnetic_order": "none", "dimensions_of_bonding": 3, "is_polar": false, "nearest_neighbours_Å": {"Mg–Cu": 2.73, "Sr–Cu": 3.1}, "neighbours": {"Sr": "4 Cu (1 at 3.10, 1 at 3.16 and 2 at 3.43 Å), 10 Mg at 3.45 to 3.87 Å and 2 Sr at 3.88 Å", "Mg1": "1 Cu at 2.73 Å, 8 Mg at 3.15 to 3.69 Å and 4 Sr (2 at 3.52, 1 at 3.62 and 1 at 3.87 Å)", "Mg2": "2 Cu at 2.77 and 2.79 Å, 6 Mg at 3.00 to 3.44 Å and 3 Sr (1 at 3.45, 1 at 3.57 and 1 at 3.61 Å)", "Cu": "5 Mg (1 at 2.73, 2 at 2.77 and 2 at 2.79 Å) and 4 Sr (1 at 3.10, 1 at 3.16 and 2 at 3.43 Å)"}, "shortest_distances_of_other_pairs_Å": {"Cu–Cu": 3.45}, "lowest_mixture_of_other_formulas": [{"formula": "SrMg2", "space_group": "P6_3/mmc", "share_of_atoms": 0.6, "formation_energy_eV_per_atom": -0.111, "structure_is_from": "the Materials Project"}, {"formula": "MgCu2", "space_group": "Fd-3m", "share_of_atoms": 0.2, "formation_energy_eV_per_atom": -0.126, "structure_is_from": "the Materials Project"}, {"formula": "Mg2Cu", "space_group": "Fddd", "share_of_atoms": 0.2, "formation_energy_eV_per_atom": -0.095, "structure_is_from": "the Materials Project"}], "energy_above_that_mixture_meV_per_atom": 83}, "structure": {"cell": {"a": 5.833, "b": 6.132, "c": 7.517, "beta": 113.15}, "sites": [["Sr", "2e", 0.2003, 0.25, 0.13], ["Mg", "2e", 0.6647, 0.25, 0.6207], ["Mg", "4f", 0.2276, 0.0057, 0.7014], ["Cu", "2e", 0.6109, 0.25, 0.9652]], "relaxed_in": "r²SCAN", "before_relaxation": {"source": "a calculated one from the Alexandria database", "space_group": "P2_1/m", "cell": {"a": 5.885, "b": 6.217, "c": 7.451, "beta": 113.16}, "sites": [["Sr", "2e", 0.2015, 0.25, 0.1354], ["Mg", "2e", 0.6767, 0.25, 0.6241], ["Mg", "4f", 0.2286, 0.0071, 0.7017], ["Cu", "2e", 0.6126, 0.25, 0.9651]]}}, "notes_on_the_results": {"notes": ["No moments survive from a start with parallel spins."]}, "run_times": {"relaxation_and_ground_state": ["The learned potential PET-MAD, first guess at the structure, which DFT may not use (10 atoms): 11 s on 4 vCPUs (Intel Xeon).", "r²SCAN single point, 2 runs (10 atoms): 14 s (150 k-points, light settings) and 27 s (36 k-points, spin-polarised) on 4 vCPUs (Intel Xeon).", "r²SCAN single point, 2 runs (10 atoms): 14 s (150 k-points, spin-polarised, light settings) and 24 s (350 k-points) on 16 vCPUs (Intel Xeon).", "r²SCAN relaxation, 2 runs (10 atoms): 16 s (160 k-points, 5 steps) and 30 s (350 k-points, 4 steps) on 16 vCPUs (Intel Xeon).", "r²SCAN single point with band energies (10 atoms, 192 k-points, bands at 272 k-points): 31 s on 16 vCPUs (Intel Xeon).", "Together these used 34 vCPU-minutes."]}}